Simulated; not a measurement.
{"formula": "Y6InSe5", "space_group": "C2/m", "property": "relaxed structure and formation energy", "method": {"name": "r²SCAN+rVV10", "program": "dft"}, "notes": ["A learned potential took the relaxation's first steps, and DFT finished it. No distortion of lower symmetry was looked for, except any that an order of spins or orbitals brings, so the crystal may be unstable against one.", "The hull is built from a list of measured and predicted phases of these elements, in the same method. Most of those were relaxed by a learned potential and then loosely by DFT, which in a few left the potential's cell as it was.", "In our tests the cohesive energies of 22 transition metals missed by 0.4 eV per atom on average, and a compound carries its elements' errors in proportion.", "The states at the Fermi level are averaged over about 0.1 eV.", "A label such as Y1 counts that element's sites, in the structure's order.", "The formation energy is relative to hcp Y (ferromagnetic in r²SCAN+rVV10, unlike the real metal; the moments lower that metal by about 40 meV per Y atom), fcc In and trigonal Se.", "Our list of phases has no other structure of this formula, so none was compared."], "structure": {"cell": {"a": 7.149, "b": 12.354, "c": 7.124, "beta": 109.4}, "sites": [["Y", "4i", 0.2525, 0, 0.7496], ["Y", "8j", 0.2489, 0.3318, 0.749], ["In", "2a", 0, 0, 0], ["Se", "2d", 0, 0.5, 0.5], ["Se", "4g", 0, 0.3335, 0], ["Se", "4h", 0, 0.1667, 0.5]], "relaxed_in": "r²SCAN+rVV10", "before_relaxation": {"source": "a calculated one from the Alexandria database", "space_group": "C2/m", "cell": {"a": 7.199, "b": 12.421, "c": 7.174, "beta": 109.3}, "sites": [["Y", "4i", 0.254, 0, 0.7494], ["Y", "8j", 0.2477, 0.3312, 0.7474], ["In", "2a", 0, 0, 0], ["Se", "2d", 0, 0.5, 0.5], ["Se", "4g", 0, 0.3331, 0], ["Se", "4h", 0, 0.1658, 0.5]]}}, "values": {"formation_energy_eV_per_atom": -1.811, "energy_above_hull_meV_per_atom": 4, "cohesive_energy_eV_per_atom": 5.33, "band_gap_eV": 0.0, "states_at_fermi_level_per_eV_per_atom": 0.38, "unenhanced_sommerfeld_coefficient_mJ_per_K2_per_mol_of_atoms": 0.89, "density_g_per_cm3": 5.84, "volume_Å3_per_atom": 24.72, "magnetic_order": "none", "dimensions_of_bonding": 3, "is_polar": false, "nearest_neighbours_Å": {"Y–Se": 2.89, "Y–In": 2.93}, "neighbours": {"Y1": "5 Se (1 at 2.89, 2 at 2.91 and 2 at 2.92 Å) and 1 In at 2.93 Å", "Y2": "5 Se (1 at 2.89, 3 at 2.91 and 1 at 2.92 Å) and 1 In at 2.93 Å", "In": "6 Y at 2.93 Å [octahedron]", "Se1": "6 Y (2 at 2.89 and 4 at 2.92 Å)", "Se2": "6 Y at 2.91 Å", "Se3": "6 Y (2 at 2.89, 2 at 2.91 and 2 at 2.92 Å)"}, "lowest_mixture_of_other_formulas": [{"formula": "Y5InSe4", "space_group": "I4/m", "share_of_atoms": 0.833, "formation_energy_eV_per_atom": -1.77, "structure_is_from": "Alexandria"}, {"formula": "YSe", "space_group": "Fm-3m", "share_of_atoms": 0.167, "formation_energy_eV_per_atom": -2.041, "structure_is_from": "the Materials Project"}], "energy_above_that_mixture_meV_per_atom": 4}, "notes_on_the_results": {"notes": ["Through its 5 Se, each Y shares edges with 8 Y, and corners with 9 Y (Y–Se–Y 91 to 180°). That count leaves out In.", "The relaxed crystal is itself among the listed phases, one from Alexandria.", "No lower state came from starting with parallel spins."], "on_the_method": {"known_error": "On compounds with a large volume per atom in our tests, it missed measured formation enthalpies by 0.06 eV per atom and volumes by 1.7% on average. Its competing phases and elements may have used any of our builds. Put on one zero, their energies agreed within 0.13 meV per atom in nine of ten, but about one magnetic run in fifty ended in another state."}}, "run_times": {"relaxation_and_ground_state": ["The learned potential PET-MAD, first guess at the structure, which DFT may not use (12 atoms): 12 s on 4 vCPUs (AMD EPYC).", "r²SCAN+rVV10 single point (12 atoms, 32 k-points, spin-polarised): 18 s on 4 vCPUs (AMD EPYC).", "r²SCAN+rVV10 single point, 4 runs (12 atoms): from 8 s (5×5×5 k-mesh, light settings) to 16 s (288 k-points) on 16 vCPUs (AMD EPYC), summing to 46 s.", "r²SCAN+rVV10 relaxation (12 atoms, 135 k-points, 5 steps): 11 s on 16 vCPUs (Intel Xeon).", "r²SCAN+rVV10 single point with band energies (12 atoms, 180 k-points, bands at 241 k-points): 27 s on 16 vCPUs (AMD EPYC).", "Together these used 24 vCPU-minutes."]}}